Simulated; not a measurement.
{"formula": "Li2SrNpSe4", "space_group": "P2/m", "property": "magnetic ground state among collinear orders", "method": {"name": "r²SCAN", "program": "dft", "known_error": "On compounds of Ce, Yb and the actinides in our tests, it told rightly whether a magnet has a net moment or is an antiferromagnet in 29 of 41, and gave moments to 30 of 43 that have no magnetic order."}, "notes": ["The moments are spins alone, and a site's is that within a sphere whose radius is about 0.4 of its atom's shortest bond.", "A label such as Se1 counts that element's sites, in the structure's order.", "The values with spin–orbit coupling rest on a further run, with no atom moved and the spins started along c. All the others leave it out. A small change in an actinide's spin doesn't show that the coupling matters little.", "A partly filled 5f shell has several states in r²SCAN, and a calculation can end in one that is up to 0.1 eV per atom above the lowest, with another gap and another ranking of the magnetic orders.", "The moments on neptunium are the spins alone, without the orbital moment, which opposes the spin and is usually as large or larger. The real moments on neptunium, and their order, may be quite different, or they may vanish.", "r²SCAN puts the filled 5f levels of neptunium too high and the empty ones too low, so the real gap may be much wider than r²SCAN's."], "caution": "Some of these results are doubtful; see the notes after them.", "values": {"magnetic_order": "antiferromagnetic", "kind_of_order_is_decided_in_this_method": true, "net_moment_μB_per_formula_unit": 0.0, "site_moments_μB": {"Np": [3.07, -3.07], "Se1": [0.05, -0.05], "Se2": [0.05, -0.05]}, "with_spin_orbit": {"sizes_of_spin_moments_μB": {"Np": 2.91}}, "without_it_on_the_same_k_points": {"sizes_of_spin_moments_μB": {"Np": 3.07}}, "list_of_orders": [{"order": "the ground state's order (spins opposed in none of the Np–Np pairs at 4.20 Å, all at 6.93 Å and all at 7.36 Å)", "energy_meV_per_magnetic_atom": -3.0}, {"order": "spins opposed in none of the Np–Np pairs at 4.20 Å, all at 6.93 Å and none at 7.36 Å", "energy_meV_per_magnetic_atom": -2.7}, {"order": "spins opposed in none of the Np–Np pairs at 4.20 Å, none at 6.93 Å and all at 7.36 Å", "energy_meV_per_magnetic_atom": -0.9}, {"order": "spins opposed in all of the Np–Np pairs at 4.20 Å, none at 6.93 Å and all at 7.36 Å", "energy_meV_per_magnetic_atom": -0.2}, {"order": "parallel spins", "energy_meV_per_magnetic_atom": 0}]}, "structure": {"cell": {"a": 6.925, "b": 4.196, "c": 7.36, "beta": 110.45}, "sites": [["Li", "1a", 0, 0, 0], ["Li", "1f", 0, 0.5, 0.5], ["Sr", "1e", 0.5, 0.5, 0], ["Np", "1g", 0.5, 0, 0.5], ["Se", "2m", 0.2451, 0, 0.721], ["Se", "2n", 0.2447, 0.5, 0.2646]], "relaxed_in": "r²SCAN", "starting_structure": "a calculated one from the Alexandria database"}, "ground_state": {"method": "r²SCAN", "program": "dft", "energy_above_hull_meV_per_atom": 44}, "notes_on_the_results": {"notes": ["By their coarse meshes of k-points, the list's energies can be several meV off.", "Spins are parallel out to 4.20 Å, and opposed in all of the Np–Np pairs at 6.93 Å and in all at 7.36 Å. The spins form alternating (1 0 −1) layers, 5.9 Å apart.", "This is the lowest state found from eight collinear starts. The list's distances and energies, per Np, are from rougher runs with fewer k-points, on the structure relaxed from parallel spins. With the full k-points, and relaxed only where that promised a gain, this state lies 3.1 meV per Np below parallel spins. Relaxing this order promised next to no gain, so its structure is the one to which the parallel start relaxed. The list leaves out further states, from 0.0 up."]}}